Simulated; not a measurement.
{"formula": "ZrSe2", "space_group": "P-3m1", "property": "point defect", "of": {"defect": "Hf on Zr's site"}, "method": {"name": "r²SCAN+rVV10 supercell at one k-point, searched from several starting structures in PBEsol, corrected for its size, and set against HSE06's band edges", "program": "VASP 6.6.1, with our DFT code for the band edges and the permittivity, and pydefect 0.10.1 for the correction", "known_error": "This sort of defect wasn't checked systematically, but donors' levels deeper than 0.1 eV were 0.4 eV from measured ones on average, and anion vacancies' 0.6 eV; formation energies were 0.5 eV off for Schottky and Frenkel pairs, nearly all in halides, and a like calculation of neutral oxygen vacancies was 0.8 eV off."}, "notes": ["Charges from +2 to −2 were calculated, in a supercell of 54 atoms whose images lie 11.4 Å apart. There, at one mean-value k-point, away from Γ, VASP relaxed eleven defect structures with PBEsol, and then, with r²SCAN+rVV10, the best at each charge that the defect held. A relaxation stops, often at its first step in the second functional, once it is predicted to gain under 4 meV more in the first or 8 meV in the second, and that gain is counted. One that runs out of steps may have up to 50 meV left. The size correction (after Kumagai and Oba) uses a static permittivity of 7 to 58 by axis.", "Where Hf has a partly filled d or f shell, its levels are less sure, since r²SCAN misplaces such a shell.", "An electron that might trap itself beside it wasn't sought. Only the nearest neighbours are listed, so longer bonds may be left out."], "caution": "The crystal's structure or ground state is in some doubt; see the notes after the results.", "structure": {"cell": {"a": 3.788, "c": 6.183}, "sites": [["Zr", "1a", 0, 0, 0], ["Se", "2d", "1/3", "2/3", 0.2537]], "relaxed_in": "r²SCAN+rVV10", "starting_structure": "a calculated one from the Materials Project"}, "values": {"host_band_gap_eV": 0.96, "stable_charges": [0], "transition_levels": [], "formation_energy_with_fermi_level_at_valence_band_top_eV": {"0": -0.01}, "formation_energy_with_fermi_level_in_mid_gap_eV": -0.01, "growth_for_these_energies": {"favours_the_defect": "most", "chemical_potentials_from_elements_at_0_K_eV": {"Hf": -1.82, "Zr": -1.89}, "in_equilibrium_with": ["solid HfSe₂ from the Materials Project"]}}, "ground_state": {"method": "r²SCAN+rVV10", "program": "our DFT code", "energy_above_hull_meV_per_atom": 0, "magnetic_order": "none"}, "notes_on_the_results": {"notes": ["Aligned by the mean electrostatic potential, HSE06's valence-band top lies 0.19 eV below r²SCAN+rVV10's, and its conduction-band bottom 0.18 eV above r²SCAN+rVV10's, whose gap is 0.60 eV with the supercell's settings. Unless it is said below, a deep level stays put while those edges move, so its depth changes by that edge's shift.", "The defect is neutral at every Fermi level, with no level in the gap.", "At a charge of 0, it has 6 Se at 2.67 Å, where Zr had 6 Se at 2.69 Å.", "When neutral it costs about nothing, so it mixes freely with the host.", "The remaining notes are on the crystal's structure and ground state.", "At its size, the gap in r²SCAN+rVV10 is typically 20 to 40% too narrow, by our tests, and can be under half the real one."]}, "run_times": {"this_property": ["Our DFT code, r²SCAN single point, 2 runs (3 atoms): 5 s (144 k-points) and 7 s (576 k-points) on 4 vCPUs (Intel Xeon).", "Our DFT code, r²SCAN single point with band energies, 4 runs (3 atoms): from 4 s (320 k-points, bands at 12 k-points) to 9 s (320 k-points, bands at 33 k-points) on 4 vCPUs, summing to 25 s.", "Our DFT code, HSE06 single point with band energies (3 atoms, 240 k-points, bands at 3 k-points): 26 s on 16 vCPUs (AMD EPYC).", "Our DFT code, r²SCAN DFPT Γ-point phonons, permittivity and Born charges with their ground state (3 atoms, 320 k-points, 1,352-point k-mesh for the density and further k-points of its own for the field's response): 45 s on 4 vCPUs (AMD EPYC).", "pydefect, finite-size charge corrections, 10 runs: 2 to 3 s each on 4 vCPUs (AMD EPYC), summing to 27 s.", "Its runs, timed or not, include those on the perfect crystal, and any on an element, but not those behind its hull of competing phases."]}}